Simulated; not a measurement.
{"formula": "SrMgAgGe2", "space_group": "I-4m2", "property": "electric field gradients and quadrupole couplings", "method": {"name": "r²SCAN", "program": "dft", "known_error": "In our tests on 74 crystals, 83 quadrupole couplings of various elements lay typically 10% from the measured ones, and within 25% four times in five, though small ones can be far off."}, "notes": ["The gradients are for atoms at rest. Vzz is the tensor's principal value of largest size. A coupling is the size of eQVzz/h, for the isotope's tabulated quadrupole moment Q (Stone, IAEA, INDC(NDS)-0833, 2021)."], "caution": "Some of these results are doubtful; see the notes after them.", "structure": {"cell": {"a": 4.417, "c": 11.339}, "sites": [["Sr", "2a", 0, 0, 0], ["Mg", "2c", 0, 0.5, 0.25], ["Ag", "2d", 0, 0.5, 0.75], ["Ge", "4e", 0, 0, 0.3902]], "relaxed_in": "r²SCAN", "starting_structure": "a calculated one from the Open Quantum Materials Database"}, "values": {"sites": {"Sr": {"Vzz_1e21_V_per_m2": 1.88, "asymmetry": 0.0, "isotope": "87Sr", "quadrupole_coupling_size_MHz": 13.8, "highest_NQR_line_MHz": 2.31}, "Mg": {"Vzz_1e21_V_per_m2": -0.83, "asymmetry": 0.0, "Vzz_axis": "along c", "isotope": "25Mg", "quadrupole_coupling_size_MHz": 4.0, "highest_NQR_line_MHz": 1.2}, "Ag": {"Vzz_1e21_V_per_m2": -3.36, "asymmetry": 0.0}, "Ge": {"Vzz_1e21_V_per_m2": -7.31, "asymmetry": 0.63, "isotope": "73Ge", "quadrupole_coupling_size_MHz": 34.7, "highest_NQR_line_MHz": 5.58}}}, "ground_state": {"method": "r²SCAN", "program": "dft", "energy_above_hull_meV_per_atom": 0, "magnetic_order": "none"}, "notes_on_the_results": {"notes": ["At Sr, Ag and Ge, a coarser mesh of k-points may change the gradient by up to a quarter, or by 0.04 × 10²¹ V/m² where it is small."]}, "run_times": {"this_property": ["r²SCAN single point with electric field gradients (5 atoms, 4,000 k-points): 20 s on 16 vCPUs (AMD EPYC).", "r²SCAN single point with electric field gradients (5 atoms, 1,600 k-points): 25 s on 4 vCPUs (AMD EPYC).", "Together these used 7.0 vCPU-minutes."]}}